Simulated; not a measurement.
{"formula": "Fe2(SeO4)3", "space_group": "R-3", "property": "magnetic ground state among collinear orders", "method": {"name": "r²SCAN+U (U = 2.5 eV on Fe)", "program": "dft", "known_error": "On oxides and halides with a U in our tests, it told rightly whether a magnet has a net moment or is an antiferromagnet in 158 of 184, missed measured ordered moments by 0.3 μB on average, and gave an order to 10 of 11 that really have none. Its competing phases and elements may have used any of our builds. Put on one zero, their energies agreed within 0.13 meV per atom in nine of ten, but about one magnetic run in fifty ended in another state."}, "notes": ["The moments are spins alone, and a site's is that within a sphere whose radius is about 0.4 of its atom's shortest bond.", "A label such as Fe1 counts that element's sites, in the structure's order.", "In our tests on oxides, the gap in r²SCAN with a U missed measured ones by 0.5 eV on average, and was about as often too wide as too narrow."], "caution": "Some of these results are doubtful; see the notes after them.", "structure": {"cell": {"a": 8.526, "c": 23.195}, "sites": [["Fe", "6c", 0, 0, 0.1434], ["Fe", "6c", 0, 0, 0.35], ["Se", "18f", 0.0033, 0.2891, 0.7488], ["O", "18f", 0.0138, 0.8092, 0.1888], ["O", "18f", 0.0421, 0.2004, 0.0884], ["O", "18f", 0.0941, 0.2244, 0.3977], ["O", "18f", 0.0976, 0.2209, 0.7003]], "relaxed_in": "r²SCAN+U (U = 2.5 eV on Fe)", "starting_structure": "a guess, made by putting other elements into another crystal's structure, and relaxing or resizing it with learned potentials"}, "values": {"magnetic_order": "ferrimagnetic", "kind_of_order_is_decided_in_this_method": true, "net_moment_μB_per_formula_unit": 0.0, "site_moments_μB": {"Fe1": 4.05, "Fe2": -4.05, "O1": 0.05, "O2": 0.06, "O3": -0.05, "O4": -0.07}, "list_of_orders": [{"order": "the ground state's order (spins opposed in all of the Fe1–Fe2 pairs at 4.79 Å, none of the Fe2–Fe2 pairs at 4.98 Å and none of the Fe1–Fe1 pairs at 5.04 Å)", "energy_meV_per_magnetic_atom": -19.4}, {"order": "spins opposed in none of the Fe1–Fe2 pairs at 4.79 Å, all of the Fe2–Fe2 pairs at 4.98 Å and all of the Fe1–Fe1 pairs at 5.04 Å", "energy_meV_per_magnetic_atom": -17.7}, {"order": "spins opposed in none of the Fe1–Fe2 pairs at 4.79 Å, all of the Fe2–Fe2 pairs at 4.98 Å and none of the Fe1–Fe1 pairs at 5.04 Å", "energy_meV_per_magnetic_atom": -13.2}, {"order": "parallel spins", "energy_meV_per_magnetic_atom": 0}]}, "ground_state": {"method": "r²SCAN+U", "program": "dft", "energy_above_hull_meV_per_atom": 0}, "notes_on_the_results": {"notes": ["By their coarse meshes of k-points, the list's energies can be several meV off.", "Its opposed Fe moments are equal, as in an antiferromagnet, and it counts as ferrimagnetic only because no symmetry relates their sites. Spins are opposed in all of the Fe1–Fe2 pairs at 4.79 Å and in none of the Fe2–Fe2 pairs at 4.98 Å.", "This is the lowest state found from 19 collinear starts. The list's distances and energies, per Fe, are from rougher runs with fewer k-points, on the structure relaxed from parallel spins. With the full k-points, and relaxed only where that promised a gain, this state lies 19.4 meV per Fe below parallel spins. Relaxing this order promised next to no gain, so its structure is the one to which the parallel start relaxed. The list leaves out further states, from −13.0 up."]}}